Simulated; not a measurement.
{"formula": "Zn3Se2S", "space_group": "Cc", "property": "spin–orbit splittings at the band edges", "method": {"name": "r²SCAN with spin–orbit coupling", "program": "dft", "known_error": "In our tests on 11 semiconductors with no atom heavier than tellurium, r²SCAN's split-off energies were typically 5% under the measured ones (in Carrier and Wei, arXiv:cond-mat/0403409), while its gaps are usually too narrow, and its spin splittings have had only one test against measurement (Sakano et al., arXiv:1205.3005)."}, "notes": ["The bands, and so the gap, were made self-consistent with spin–orbit coupling, with no atom moved.", "The remaining notes are on the crystal's structure and ground state.", "The gap in r²SCAN is typically 20 to 30% too narrow, by our tests."], "values": {"r²SCAN_gap_without_the_coupling_eV": 2.1, "r²SCAN_gap_with_the_coupling_eV": 2.01, "valence_top_at": "Γ", "conduction_bottom_at": "Γ", "valence_split_off_energy_eV": 0.28, "valence_spin_splitting_meV": 0, "valence_spin_splitting_coefficient_α_eV_Å": "under 0.05", "conduction_spin_splitting_meV": 0, "conduction_spin_splitting_coefficient_α_eV_Å": "under 0.05"}, "structure": {"cell": {"a": 6.825, "b": 11.822, "c": 6.822, "beta": 109.44}, "sites": [["Zn", "4a", 0, 0.0775, 0], ["Zn", "4a", 0.0034, 0.2432, 0.513], ["Zn", "4a", 0.0186, 0.4165, 0.0135], ["Se", "4a", 0.3817, 0.084, 0.1335], ["Se", "4a", 0.3826, 0.2521, 0.6334], ["S", "4a", 0.3824, 0.4187, 0.1342]], "relaxed_in": "r²SCAN", "starting_structure": "a calculated one from the Alexandria database"}, "ground_state": {"method": "r²SCAN", "program": "dft", "energy_above_hull_meV_per_atom": 5, "magnetic_order": "none"}, "notes_on_the_results": {"notes": ["Without the coupling, the valence edge at Γ has three levels within 36 meV. With it, the second pair of levels there lies 24 meV lower than the first, and the third 292 meV lower. That fits one threefold level which the crystal field has split, with a split-off energy of 278 meV, though the levels' orbitals weren't examined.", "Without the coupling, the conduction edge isn't a threefold level that lies clear of the other bands, so it gets no split-off energy.", "Spins at the valence edge: the band's two branches lie within 1 meV of each other. Near Γ they have no splitting that is linear in k, or one with a coefficient under 0.05 eV Å.", "Spins at the conduction edge: the band's two branches lie within 1 meV of each other. Near Γ they have no splitting that is linear in k, or one with a coefficient under 0.05 eV Å."]}, "run_times": {"this_property": ["r²SCAN+SOC single point with band energies (12 atoms, 36 k-points, with a search for the band edges): 7.0 min on 16 vCPUs (Intel Xeon)."]}}